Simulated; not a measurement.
{"formula": "MnTi3S8", "space_group": "R-3m", "property": "relaxed structure and formation energy", "method": {"name": "r²SCAN+rVV10", "program": "our DFT code", "known_error": "On layered crystals in our tests, it missed measured formation enthalpies by 0.08 eV per atom and volumes by 1.9% on average. Its competing phases and elements may have used any of our builds. Put on one zero, their energies agreed within 0.13 meV per atom in nine of ten, but about one magnetic run in fifty ended in another state."}, "notes": ["A learned potential took the relaxation's first steps, and DFT finished it. No distortion of lower symmetry was looked for, except any that an order of spins or orbitals brings, so the crystal may be unstable against one.", "The hull is built from a list of measured and predicted phases of these elements, in the same method. Most of those were relaxed by a learned potential and then loosely by DFT, which in a few left the potential's cell as it was.", "In our tests the cohesive energies of 22 transition metals missed by 0.4 eV per atom on average, and a compound carries its elements' errors in proportion.", "A label such as S1 counts that element's sites, in the structure's order.", "r²SCAN+rVV10 can give a metal moments that are too large, or that the real one lacks, and can choose the wrong order."], "caution": "Some of these results are doubtful; see the notes after them.", "values": {"formation_energy_eV_per_atom": -1.307, "energy_above_hull_meV_per_atom": 29, "cohesive_energy_eV_per_atom": 4.88, "band_gap_eV": 0.0, "states_at_fermi_level_per_eV_per_atom": 0.02, "unenhanced_sommerfeld_coefficient_mJ_per_K2_per_mol_of_atoms": 0.05, "density_g_per_cm3": 3.22, "volume_Å3_per_atom": 19.54, "magnetic_order": "antiferromagnetic", "kind_of_order_is_decided_in_this_method": true, "net_moment_μB_per_formula_unit": 0.0, "dimensions_of_bonding": 2, "is_polar": false, "nearest_neighbours_Å": {"Mn–S": 2.36, "Ti–S": 2.41}, "neighbours": {"Mn": "6 S at 2.36 Å [MnS₆ octahedron]", "Ti": "6 S (2 at 2.41 and 4 at 2.42 Å) [TiS₆ octahedron]", "S1": "3 Ti at 2.41 Å", "S2": "1 Mn at 2.36 Å and 2 Ti at 2.42 Å"}, "shortest_distances_of_other_pairs_Å": {"Mn–Ti": 3.38, "Ti–Ti": 3.38}, "lowest_mixture_of_other_formulas": [{"formula": "TiS2", "space_group": "P-3m1", "share_of_atoms": 0.75, "formation_energy_eV_per_atom": -1.515, "structure_is_from": "the Materials Project"}, {"formula": "MnS2", "space_group": "P-3m1", "share_of_atoms": 0.25, "formation_energy_eV_per_atom": -0.8, "structure_is_by_analogy": true}], "energy_above_that_mixture_meV_per_atom": 29}, "structure": {"cell": {"a": 6.766, "c": 17.744}, "sites": [["Mn", "3a", 0, 0, 0], ["Ti", "9e", 0.5, 0, 0], ["S", "6c", 0, 0, 0.2539], ["S", "18h", 0.1624, 0.8376, 0.0785]], "relaxed_in": "r²SCAN+rVV10", "before_relaxation": {"source": "a calculated one from the Alexandria database", "space_group": "C2/m", "cell": {"a": 11.65, "b": 6.737, "c": 7.709, "beta": 120.85}, "sites": [["Mn", "2a", 0, 0, 0], ["Ti", "2b", 0, 0.5, 0], ["Ti", "4e", 0.25, 0.25, 0], ["S", "4i", 0.2344, 0, 0.2138], ["S", "4i", 0.2596, 0, 0.7827], ["S", "8j", 0.0084, 0.2427, 0.7861]]}}, "repeats": [{"of": "relaxation and ground state", "report": ["VASP relaxed MnTi₃S₈ again in r²SCAN+rVV10, from our DFT code's structure but with its own starting spins, with VASP's own PAW files and energies of the elements. Our DFT code's values are in brackets.", "It has space group R-3m, with a = 6.767 Å (6.766 Å), c = 17.727 Å (17.744 Å), and no atom shifted by more than 0.004 Å within the cell.", "Formation energy: −1.314 eV per atom (−1.307).", "Volume: 19.53 Å³ per atom (19.54).", "Gap: 0.09 eV (0.00).", "Net moment: 0.00 μB per formula unit (0.00).", "Largest site moment: 2.93 μB (2.92).", "Magnetism: antiferromagnetic, with no net moment. Spins are opposed in 2/3 of the Mn–Mn pairs at 6.77 Å and in 1/3 at 7.08 Å. The spins form alternating (101) layers, 5.6 Å apart. The moments within atomic spheres, whose radii are about 0.4 of each atom's shortest bond and so grow with it, are Mn ±2.93 μB. With these spins parallel, the net moment is 3.01 μB per formula unit, which counts the spin outside the spheres too.", "This is the lowest state found from five collinear starts. On the structure relaxed from parallel spins, rougher runs with fewer k-points give the states these energies in meV per Mn, by the share of Mn–Mn pairs that are opposed: this order (2/3 at 6.77 Å and 1/3 at 7.08 Å), −13.0; 2/3 at 6.77 Å and 2/3 at 7.08 Å, −12.9; none at 6.77 Å and all at 7.08 Å, −2.0; parallel, 0. With each relaxed and with the full k-points, this state lies 13.1 meV per Mn below parallel spins. The list leaves out the state without moments, which lies at +2076.", "By our own fit to the orders' energies, the Mn–Mn pairs at 6.77 Å favour opposed spins, yet this order has 1/3 of them parallel. So a non-collinear order, which this search leaves out, is likely to be lower."], "run_times": {"this_calculation": ["The learned potential PET-OMat, finite-difference Hessian to precondition DFT's relaxation, 4 runs: from 12 s to 14 s (both of those: 12 atoms) on 4 vCPUs, summing to 52 s."]}}], "notes_on_the_results": {"notes": ["The states at the Fermi level are averaged over about 0.1 eV. Its bands overlap so little that this average may be what gives it most of them, so they and the Sommerfeld coefficient are only rough.", "The crystal's relaxation began in space group C2/m with 12 atoms in the primitive cell, and ended within 0.03 Å of the higher symmetry of space group R-3m.", "Through its 6 S, Mn shares edges with 6 Ti. Through its 6 S, Ti shares edges with 2 Mn and 4 Ti.", "The strongest bonds, judged by their lengths, form layers, and the shortest contact between those is S–S at 3.65 Å.", "The formation energy is relative to antiferromagnetic δ-Mn (lower in r²SCAN+rVV10 than its usual form), ω-Ti (lower in r²SCAN+rVV10 than its usual form) and orthorhombic S₈.", "No other structure of this formula was found to lie lower.", "A non-collinear magnetic order, of which none was calculated, is likely to be lower.", "Any gap is under 0.05 eV, as the valence and conduction bands touch or nearly do. They are at most 0.03 eV apart.", "Its bands, in r²SCAN+rVV10, touch or overlap only slightly, and that functional can close a real gap."]}, "run_times": {"relaxation_and_ground_state": ["The learned potential PET-OMat, first guess at the structure, which DFT may not use (12 atoms): 9 s on 4 vCPUs (AMD EPYC).", "Our DFT code, r²SCAN+rVV10 single point, 6 runs: from 7 s (12 atoms, 36 k-points, spin-polarised) to 51 s (24 atoms, 108 k-points, spin-polarised, light settings) on 4 vCPUs, summing to 2.0 min.", "Our DFT code, r²SCAN+rVV10 single point, 6 runs (spin-polarised, light settings): from 7 s (12 atoms, 192 k-points) to 33 s (24 atoms, 108 k-points) on 16 vCPUs, summing to 2.0 min.", "Our DFT code, r²SCAN+rVV10 single point, 2 runs (24 atoms, spin-polarised, light settings): 3 s (108 k-points) and 4 s (90 k-points) on one H100 GPU.", "Our DFT code, r²SCAN+rVV10 relaxation, 5 runs (spin-polarised): from 15 s (12 atoms, 180 k-points, 4 steps) to 1.8 min (24 atoms, 192 k-points, 2 steps) on 16 vCPUs, summing to 3.7 min.", "Our DFT code, r²SCAN+rVV10 single point with band energies, 2 runs (24 atoms, 192 k-points, spin-polarised): 69 s (bands at 5 k-points) and 1.9 min (bands at 174 k-points) on 16 vCPUs (Intel Xeon).", "Together these used 2.5 vCPU-hours and 7 s of an H100."]}}